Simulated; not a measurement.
{"material": "Os(0001) on GeO₂(110) (rutile structure)", "family": "metal films on oxides and halides", "design": {"metal": "Os(0001)", "substrate": "r-GeO2(110)"}, "interface": "Os(0001) on GeO₂(110) (rutile structure)", "metal_structure": "hcp", "model": "A clean film on a clean face, at 0 K. It is strained to a common cell with at least six of its atoms to a layer, and never to a smaller one or a multiple of that, even where the two lattices match, so it usually meets the face at many different sites. The work of adhesion is the work to part them, or twice the metal's surface energy if that is less. The contact angle follows from it by the Young–Dupré equation.", "method": "r²SCAN+rVV10 with PAW at 450 eV, in the DFT code. The learned potential PET-MAD searched for the face's reconstruction and the film's placing, and DFT relaxed the lowest that it found, with the ceramic's lower half held and the film's outer layers rigid. There is no dipole correction. The ceramic's surface energy is the mean for slabs of six and of seven layers, which give 1.44 and 1.45 J/m², by r²SCAN+rVV10, with its own PAW datasets and a smooth cutoff centred on 540 eV. Those two had every atom free, 0.05 eV of smearing and a dipole correction. Each material's crystal, the ceramic's surface energy, the metal's and an insulator's band edges were calculated once beforehand, and aren't among this design's timed runs. The crystals and edges are from the DFT code, and a surface energy whose method isn't given above is from the DFT code.", "check_against_measurements": {"summary": "The work of adhesion was compared with published wetting, mostly read at second hand (Harding 1970, Ogino 1973, Li 1992, Gladkikh 2015, and others). Nearly all is of liquid drops, whose works were divided by 0.78, the median ratio of the liquids' measured tensions to the calculated surface energies. On 46 pairs, changes were 0.73 J/m² off, against 0.84 for predicting none, but changes of substrate alone were no better than predicting none, and Fe, Co and Ni on silica came out about 1 J/m² too low. So the least change is supported only for a change of metal. A single contact angle, fitted to all pairs, does better, at 0.60. Pairs that reacted in the laboratory were left out, though some are allowed here, such as Ti on MgO. The angle was not scored, and the height and the barrier are unchecked. Three pairs that were found later, on Y₂O₃ and BaTiO₃, were missed by 0.4 to 0.6 J/m², and leave those figures nearly as they are. Only 16 of the listed crystals were compared, so the rest are unchecked, as are films of Sb, Bi and compounds.", "properties": {"work of adhesion": {"bar": "missed, with an error in a change of 0.73 J/m² where at most 0.45 was allowed, and 73% of signs right where 80% were needed", "least_change_taken_as_resolved": "0.8 J/m²"}}, "failed": {"a work of adhesion's change between two substrates": "an error in a change of 0.68 J/m², against a bar of 0.45 and 0.60 for predicting no change"}}, "known_limit": "The work to part is the strained film's, while the metal's surface energy is the unstrained one. The contact angle, the cap on the work of adhesion and any interface energy therefore mix the two, and may be biased where the strain changes the film's area by over 5%, as it does in this cell. The size of that bias wasn't calculated.", "caution": "Some of these results are doubtful; see the notes after them.", "work_of_adhesion_J_per_m2": 1.39, "work_to_part_J_per_m2": 1.39, "work_to_part_before_sides_relax_J_per_m2": 3.12, "work_to_part_by_PET_MAD_J_per_m2": 0.7, "given_back_as_sides_relax_J_per_m2": {"film": 0.1, "ceramic": 1.63}, "contact_angle_degrees": 128, "metal_surface_energy_J_per_m2": 3.64, "ceramic_surface_energy_mean_of_both_faces_J_per_m2": 1.44, "first_layer_above_highest_ceramic_atom_angstrom": 2.01, "first_layer_to_nearest_ceramic_atom": {"Os–O": {"least_angstrom": 2.11, "mean_angstrom": 2.74, "film_atoms": 12, "film_atoms_near_the_least": 4, "near_means_within_angstrom": 0.35}, "Os–Ge": {"least_angstrom": 2.55, "mean_angstrom": 3.34, "film_atoms": 12, "film_atoms_near_the_least": 2, "near_means_within_angstrom": 0.35}}, "in_the_top_angstrom_of_a_cell_of_the_bare_face": "1 O", "area_angstrom2": 71.4, "film_principal_strains": [-0.0278, -0.0526], "angle_as_laid_between_film_shortest_in_plane_bond_and_face_shortest_repeat_degrees": 23.4, "k_mesh": [4, 3, 1], "electron_barrier_with_HSE06_edges_eV": 1.2, "ceramic_HSE06_gap_on_its_mesh_eV": 3.82, "barrier_range_over_the_middle_atoms_eV": 2.43, "barrier_definition": "The bulk's HSE06 conduction edge, lined up on the electrostatic potential at the slab's middle atoms, less the slab's r²SCAN+rVV10 Fermi level. The range is the span of those atoms' line-ups. That span is between single sites of a thin, relaxed slab, and isn't the mean's error. In 173 test designs the innermost atoms alone moved the mean by at most about 0.25 eV.", "bulk_HSE06_and_r2SCAN_edges_seconds_on_16_CPUs": 10, "structure_relaxed_by_PET_MAD": {"cell_angstrom": [[-6.219, 2.869, 0.0], [-6.219, -8.606, 0.0], [0.0, 0.0, 28.393]], "elements": ["O", "O", "O", "O", "Ge", "Ge", "Ge", "Ge", "O", "O", "O", "O", "O", "O", "O", "O", "Ge", "Ge", "Ge", "Ge", "O", "O", "O", "O", "O", "O", "O", "O", "Ge", "Ge", "Ge", "Ge", "O", "O", "O", "O", "O", "O", "O", "O", "Ge", "Ge", "Ge", "Ge", "O", "O", "O", "O", "O", "O", "O", "O", "Ge", "Ge", "Ge", "Ge", "O", "O", "O", "O", "O", "O", "O", "O", "Ge", "Ge", "Ge", "Ge", "O", "O", "O", "O", "Os", "Os", "Os", "Os", "Os", "Os", "Os", "Os", "Os", "Os", "Os", "Os", "Os", "Os", "Os", "Os", "Os", "Os", "Os", "Os", "Os", "Os", "Os", "Os", "Os", "Os", "Os", "Os", "Os", "Os", "Os", "Os", "Os", "Os", "Os", "Os", "Os", "Os", "Os", "Os", "Os", "Os", "Os", "Os", "Os", "Os", "Os", "Os"], "positions_angstrom": [[-9.328, -5.738, 5.5], [-9.328, -2.87, 5.5], [-3.109, -0.001, 5.5], [-3.109, -2.87, 5.5], [-9.328, -4.304, 6.576], [-9.328, -1.435, 6.576], [-3.109, 1.434, 6.576], [-3.109, -1.435, 6.576], [-11.286, -4.303, 6.584], [-5.066, -4.303, 6.584], [-5.066, 1.434, 6.584], [-5.066, -1.435, 6.584], [-7.372, -4.303, 6.583], [-7.372, -1.435, 6.583], [-7.372, -7.172, 6.583], [-1.152, -1.435, 6.583], [-6.219, -5.738, 6.834], [-6.219, -2.869, 6.834], [-6.219, 2.868, 6.834], [-6.219, -0.0, 6.834], [-9.329, -5.738, 7.942], [-9.329, -2.869, 7.942], [-3.11, -0.0, 7.942], [-3.11, -2.869, 7.942], [-6.219, -5.737, 8.642], [-6.219, -2.869, 8.642], [-6.219, 2.868, 8.642], [-6.219, -0.0, 8.642], [-6.219, -4.303, 9.844], [-6.219, -1.434, 9.844], [-6.219, -7.172, 9.844], [-6.219, 1.434, 9.844], [-8.12, -4.303, 9.844], [-8.12, -1.434, 9.844], [-8.12, -7.172, 9.844], [-1.901, -1.434, 9.844], [-10.537, -4.303, 9.844], [-4.318, -4.303, 9.844], [-4.318, 1.434, 9.844], [-4.318, -1.434, 9.844], [-9.329, -5.737, 9.844], [-9.329, -2.869, 9.844], [-3.11, -0.0, 9.844], [-3.11, -2.869, 9.844], [-6.219, -5.737, 11.015], [-6.214, -2.863, 11.011], [-6.223, 2.864, 11.009], [-6.217, 0.0, 11.07], [-9.35, -5.733, 11.808], [-9.307, -2.87, 11.808], [-3.155, -0.002, 11.835], [-3.064, -2.864, 11.83], [-9.33, -4.3, 13.014], [-9.288, -1.456, 13.023], [-3.147, 1.458, 13.028], [-3.106, -1.434, 13.06], [-11.273, -4.24, 13.129], [-5.002, -4.377, 13.09], [-5.084, 1.411, 13.245], [-4.995, -1.388, 13.246], [-7.386, -4.359, 13.131], [-7.347, -1.408, 13.235], [-7.436, -7.091, 13.092], [-1.218, -1.475, 13.242], [-6.22, -5.734, 12.778], [-6.156, -2.946, 13.755], [-6.282, 2.953, 13.761], [-6.215, 0.002, 12.85], [-9.466, -5.67, 14.256], [-9.194, -2.921, 14.258], [-3.013, 0.114, 14.284], [-3.192, -2.981, 14.274], [-9.578, -0.741, 16.326], [-6.972, -1.047, 16.399], [-10.641, 1.583, 16.432], [-11.152, -2.977, 16.36], [-8.574, -3.182, 16.296], [-12.194, -0.568, 16.26], [-12.657, -5.141, 16.261], [-10.058, -5.404, 16.294], [-13.706, -2.744, 16.364], [-14.21, -7.296, 16.433], [-11.656, -7.535, 16.408], [-15.273, -4.965, 16.329], [-10.952, -1.466, 18.483], [-8.37, -1.713, 18.476], [-11.992, 0.907, 18.511], [-12.5, -3.613, 18.481], [-9.907, -3.865, 18.454], [-13.543, -1.223, 18.48], [-14.044, -5.762, 18.502], [-11.461, -5.994, 18.493], [-15.095, -3.386, 18.47], [-9.394, 0.678, 18.522], [-13.014, -8.166, 18.53], [-16.639, -5.523, 18.515], [-9.571, -0.828, 20.737], [-6.98, -1.067, 20.737], [-10.607, 1.563, 20.737], [-11.126, -2.979, 20.737], [-8.534, -3.218, 20.737], [-12.162, -0.588, 20.737], [-12.68, -5.13, 20.737], [-10.089, -5.37, 20.737], [-13.717, -2.74, 20.737], [-14.235, -7.282, 20.737], [-11.644, -7.521, 20.737], [-15.272, -4.891, 20.737], [-10.953, -1.465, 22.893], [-8.362, -1.704, 22.893], [-11.99, 0.926, 22.893], [-12.508, -3.616, 22.893], [-9.916, -3.856, 22.893], [-13.544, -1.226, 22.893], [-14.063, -5.768, 22.893], [-11.471, -6.007, 22.893], [-15.099, -3.378, 22.893], [-9.398, 0.686, 22.893], [-13.026, -8.158, 22.893], [-16.654, -5.529, 22.893]]}, "structure_relaxed_by_DFT": {"cell_angstrom": [[-6.219, 2.869, 0.0], [-6.219, -8.606, 0.0], [0.0, 0.0, 28.393]], "elements": ["O", "O", "O", "O", "Ge", "Ge", "Ge", "Ge", "O", "O", "O", "O", "O", "O", "O", "O", "Ge", "Ge", "Ge", "Ge", "O", "O", "O", "O", "O", "O", "O", "O", "Ge", "Ge", "Ge", "Ge", "O", "O", "O", "O", "O", "O", "O", "O", "Ge", "Ge", "Ge", "Ge", "O", "O", "O", "O", "O", "O", "O", "O", "Ge", "Ge", "Ge", "Ge", "O", "O", "O", "O", "O", "O", "O", "O", "Ge", "Ge", "Ge", "Ge", "O", "O", "O", "O", "Os", "Os", "Os", "Os", "Os", "Os", "Os", "Os", "Os", "Os", "Os", "Os", "Os", "Os", "Os", "Os", "Os", "Os", "Os", "Os", "Os", "Os", "Os", "Os", "Os", "Os", "Os", "Os", "Os", "Os", "Os", "Os", "Os", "Os", "Os", "Os", "Os", "Os", "Os", "Os", "Os", "Os", "Os", "Os", "Os", "Os", "Os", "Os"], "positions_angstrom": [[-9.328, -5.738, 5.5], [-9.328, -2.87, 5.5], [-3.109, -0.001, 5.5], [-3.109, -2.87, 5.5], [-9.328, -4.304, 6.576], [-9.328, -1.435, 6.576], [-3.109, 1.434, 6.576], [-3.109, -1.435, 6.576], [-11.286, -4.303, 6.584], [-5.066, -4.303, 6.584], [-5.066, 1.434, 6.584], [-5.066, -1.435, 6.584], [-7.372, -4.303, 6.583], [-7.372, -1.435, 6.583], [-7.372, -7.172, 6.583], [-1.152, -1.435, 6.583], [-6.219, -5.738, 6.834], [-6.219, -2.869, 6.834], [-6.219, 2.868, 6.834], [-6.219, -0.0, 6.834], [-9.329, -5.738, 7.942], [-9.329, -2.869, 7.942], [-3.11, -0.0, 7.942], [-3.11, -2.869, 7.942], [-6.219, -5.737, 8.642], [-6.219, -2.869, 8.642], [-6.219, 2.868, 8.642], [-6.219, -0.0, 8.642], [-6.219, -4.303, 9.844], [-6.219, -1.434, 9.844], [-6.219, -7.172, 9.844], [-6.219, 1.434, 9.844], [-8.12, -4.303, 9.844], [-8.12, -1.434, 9.844], [-8.12, -7.172, 9.844], [-1.901, -1.434, 9.844], [-10.537, -4.303, 9.844], [-4.318, -4.303, 9.844], [-4.318, 1.434, 9.844], [-4.318, -1.434, 9.844], [-9.329, -5.737, 9.844], [-9.329, -2.869, 9.844], [-3.11, 0.0, 9.844], [-3.11, -2.869, 9.844], [-6.222, -5.737, 11.007], [-6.217, -2.862, 11.018], [-6.223, 2.862, 11.019], [-6.219, -0.0, 11.062], [-9.353, -5.734, 11.783], [-9.306, -2.87, 11.784], [-3.158, -0.001, 11.805], [-3.06, -2.868, 11.801], [-9.336, -4.3, 12.977], [-9.299, -1.456, 12.986], [-3.144, 1.457, 12.988], [-3.109, -1.436, 13.018], [-11.268, -4.251, 13.075], [-5.002, -4.368, 13.032], [-5.077, 1.418, 13.21], [-4.993, -1.401, 13.195], [-7.4, -4.35, 13.085], [-7.36, -1.421, 13.213], [-7.445, -7.103, 13.041], [-1.225, -1.47, 13.195], [-6.225, -5.735, 12.776], [-6.162, -2.945, 13.661], [-6.277, 2.943, 13.658], [-6.219, -0.002, 12.851], [-9.442, -5.674, 14.218], [-9.238, -2.918, 14.227], [-3.034, 0.1, 14.239], [-3.186, -2.972, 14.229], [-9.572, -0.754, 16.256], [-6.971, -1.052, 16.294], [-10.643, 1.583, 16.324], [-11.143, -2.99, 16.26], [-8.572, -3.19, 16.229], [-12.192, -0.582, 16.156], [-12.646, -5.154, 16.149], [-10.055, -5.414, 16.222], [-13.704, -2.758, 16.262], [-14.209, -7.3, 16.326], [-11.658, -7.547, 16.293], [-15.26, -4.962, 16.255], [-10.952, -1.477, 18.387], [-8.358, -1.717, 18.398], [-11.985, 0.911, 18.406], [-12.497, -3.613, 18.36], [-9.91, -3.867, 18.375], [-13.54, -1.232, 18.381], [-14.042, -5.768, 18.408], [-11.459, -6.001, 18.409], [-15.086, -3.39, 18.383], [-9.395, 0.675, 18.417], [-13.012, -8.169, 18.392], [-16.645, -5.526, 18.394], [-9.57, -0.827, 20.598], [-6.979, -1.066, 20.598], [-10.607, 1.564, 20.598], [-11.125, -2.978, 20.598], [-8.534, -3.217, 20.598], [-12.162, -0.588, 20.598], [-12.68, -5.13, 20.598], [-10.089, -5.368, 20.598], [-13.717, -2.739, 20.598], [-14.235, -7.281, 20.598], [-11.644, -7.52, 20.598], [-15.271, -4.89, 20.598], [-10.953, -1.464, 22.754], [-8.361, -1.703, 22.754], [-11.989, 0.926, 22.754], [-12.507, -3.616, 22.754], [-9.916, -3.855, 22.754], [-13.544, -1.225, 22.754], [-14.062, -5.767, 22.754], [-11.471, -6.006, 22.754], [-15.099, -3.376, 22.754], [-9.398, 0.687, 22.754], [-13.026, -8.158, 22.754], [-16.654, -5.528, 22.754]]}, "notes_on_the_results": {"warnings": ["The film lies on a thinner slab than the surface energy is for, and wasn't tried on a thicker one."]}, "run_times": ["search of a film's placings with PET-MAD (120 atoms): 142 s on 16 vCPUs (AMD EPYC).", "r²SCAN+rVV10 relaxation of a slab, 5 runs (48 to 120 atoms): 60 to 1,177 s each on 16 vCPUs (AMD EPYC, Intel Xeon).", "r²SCAN+rVV10 levels of a slab (120 atoms): 135 s on 16 vCPUs (Intel Xeon)."]}